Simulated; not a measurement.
{"formula": "Zr3TiC2Sb2", "space_group": "P3m1", "property": "Bader charges", "method": {"name": "r²SCAN, with Bader's analysis of the density", "program": "our DFT code", "known_error": "In our tests on over 100 crystals, our DFT code's and VASP's mean charges of an element differed by 0.01 e in the median, and by about 0.3 e at most, in perchlorates, where our DFT code's match a calculation with all the electrons."}, "notes": ["Sites are numbered by element in the order of the structure's list, and are given only where an element's atoms differ by 0.05 e or more.", "A Bader charge is not an oxidation state: in a salt it's usually smaller, and in an alloy it also counts how the atoms share the space.", "Our own script averages the atoms' charges, and gives any maximum of the density on a bond between two like atoms of a non-metal or metalloid to those atoms.", "Electrons between the atoms, as in an electride, count as an atom's unless the density has a maximum there.", "The values leave out spin–orbit coupling."], "structure": {"cell": {"a": 3.407, "c": 13.725}, "sites": [["Zr", "1a", 0, 0, 0], ["Zr", "1a", 0, 0, 0.3346], ["Zr", "1b", "1/3", "2/3", 0.5144], ["Ti", "1b", "1/3", "2/3", 0.8335], ["C", "1c", "2/3", "1/3", 0.4245], ["C", "1c", "2/3", "1/3", 0.9095], ["Sb", "1a", 0, 0, 0.6816], ["Sb", "1b", "1/3", "2/3", 0.1673]], "relaxed_in": "r²SCAN", "starting_structure": "a calculated one from the Open Quantum Materials Database"}, "values": {"mean_charges_e": {"Zr": 1.64, "Ti": 1.52, "C": -2.17, "Sb": -1.04}, "charges_of_unlike_sites_e": {"C1": -2.2, "C2": -2.14}, "mean_basin_volumes_Å3": {"Zr": 13.8, "Ti": 10.0, "C": 15.2, "Sb": 28.2}}, "ground_state": {"method": "r²SCAN", "program": "our DFT code", "energy_above_hull_meV_per_atom": 55, "magnetic_order": "none"}, "run_times": {"this_property": ["Our DFT code, r²SCAN single point with Bader charges (8 atoms, 900 k-points): 17 s on 4 vCPUs (AMD EPYC)."]}}